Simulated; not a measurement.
{"formula": "Rb2CrTiS4", "space_group": "Fddd", "property": "orbital make-up of the electronic states", "method": {"name": "r²SCAN+rVV10, with Löwdin's projections of the states", "program": "our DFT code", "known_error": "In our tests on 61 crystals, our DFT code and VASP agreed within 0.05 eV on a centre and 1 point on a share nine times in ten, but another choice of orbitals often changes a share by 10 to 60% of itself, and typically moves a centre by 0.1 eV, or by 0.3 for an early metal's d and 0.7 for a metal's p."}, "notes": ["Our DFT code projects the states on free atoms' orbitals, made orthogonal by Löwdin's method, and our own script averages over energy, so counts and shares are approximate.", "A shell's centre is the mean energy of the middle 80% of its filled states, over all its element's atoms, and its marks are the means around their 10% and 90% points. Its count includes its share of the bonds, so a formally empty shell has one too.", "Energies are from the valence-band top, and states are counted down to −17 eV. A shell may have gaps between its marks, so its centre is a mean and needn't be a level. Weight in a distant band can pull a mark far out, and the centre too.", "The shares of the highest filled and the lowest empty state are means over any states that are degenerate with them. Those within 0.3 eV can differ, since a flatter band nearby can outweigh that state.", "The rest of the states lies in shells that aren't named, such as most elements' outer s, or in no orbital, as between the atoms. Most metals' empty p shells aren't projected on, so their neighbours' counts and shares take in part of that weight.", "These states are calculated without spin–orbit coupling, which would split Rb 4p.", "The remaining notes are on the crystal's structure and ground state.", "Without a U, the gap in r²SCAN+rVV10 of a compound with moments on an open d shell can be several times too narrow.", "r²SCAN+rVV10 can choose the wrong magnetic order, or give one to a crystal that really has none.", "r²SCAN puts the magnetic metals Cr, Fe and Co too low in energy beside many of their compounds, so this crystal's energy above the hull may be too high."], "caution": "The crystal's structure or ground state is in some doubt; see the notes after the results.", "values": {"filled_shells": {"Rb 4p": {"electrons_per_atom": 6.0, "centre_eV": -11.54, "lower_mark_eV": -11.7, "upper_mark_eV": -11.4}, "Cr 3d": {"electrons_per_atom": 4.8, "centre_eV": -2.27, "lower_mark_eV": -4.8, "upper_mark_eV": -0.3}, "Ti 3d": {"electrons_per_atom": 2.7, "centre_eV": null, "lower_mark_eV": null, "upper_mark_eV": -1.0}, "S 3p": {"electrons_per_atom": 4.8, "centre_eV": -3.25, "lower_mark_eV": -4.3, "upper_mark_eV": -2.0}}, "shares_within_0.3_eV_of_the_valence_band_top_percent": {"Cr 3d": 51, "S 3p": 38, "Ti 3d": 6, "the rest": 4}, "shares_within_0.3_eV_of_the_conduction_band_bottom_percent": {"Cr 3d": 51, "S 3p": 32, "Ti 3d": 12, "the rest": 5}, "shares_of_the_highest_filled_state_percent": {"S 3p": 49, "Cr 3d": 44, "Ti 3d": 4, "the rest": 4}, "shares_of_the_lowest_empty_state_percent": {"Cr 3d": 64, "S 3p": 23, "Ti 3d": 7, "the rest": 6}, "other_spins_edge_below_the_valence_band_top_eV": 1.66, "other_spins_edge_above_the_conduction_band_bottom_eV": 0.4, "top_and_bottom_have_opposite_spins": false}, "structure": {"origin_choice": 2, "cell": {"a": 5.831, "b": 13.571, "c": 22.707}, "sites": [["Rb", "16g", 0.125, 0.125, 0.3016], ["Cr", "8a", 0.125, 0.125, 0.125], ["Ti", "8b", 0.125, 0.125, 0.625], ["S", "32h", 0.1194, 0.2747, 0.8243]], "relaxed_in": "r²SCAN+rVV10", "starting_structure": "a calculated one from the Alexandria database"}, "ground_state": {"method": "r²SCAN+rVV10", "program": "our DFT code", "energy_above_hull_meV_per_atom": 79, "magnetic_order": "ferromagnetic", "kind_of_order_is_decided_in_this_method": false}, "notes_on_the_results": {"notes": ["Part of Ti 3d lies far down, among the s bands, which pull its lower mark down to −7.4 eV, and can pull its centre too, which comes out at −3.15 eV, so neither is given as a value.", "The highest energy at which Rb 4p holds most of the states is −11.36 eV, and the next band begins 6.15 eV above that.", "The remaining notes are on the crystal's structure and ground state.", "The magnetic order is undecided, since the lowest states are too close to rank with confidence.", "The gap depends on the order: in r²SCAN+rVV10 and on the same k-points, another state, with opposed spins and no net moment, has a gap that is 0.13 eV wider."]}, "run_times": {"this_property": ["Our DFT code, r²SCAN+rVV10 single point with density of states (16 atoms, 6×6×6 k-mesh, 11×11×11 k-mesh for the density of states, spin-polarised): 3.9 min on 16 vCPUs (Intel Xeon)."]}}